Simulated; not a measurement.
{"series": "exchange with a surface group, as the reaction changes (crystal: Si; face: (111); cover of the other sites: H; at a surface Si atom)", "what_changes": "the reaction", "about": "These values are gathered from the members' own records, and the series may have further members that aren't given here. A pair of members is compared in the methods that have both. The methods disagree on it if two put it in opposite orders, each by more than any stated margin, and it's otherwise too close to tell if one is within that margin. Signs are counted likewise. A percentage is null where the mean size is within the margin. Agreement between methods doesn't show that they're right.", "quantities": [{"quantity": "the barrier from the lowest earlier minimum on the surface to the saddle, in eV", "methods_and_checks": [{"for": ["AsH₃(g) + H* → AsH₂* + H₂(g)", "BCl₃(g) + H* → BCl₂* + HCl(g)", "GeH₃SiH₃(g) + H* → GeH₃* + SiH₄(g)", "GeH₃SiH₃(g) + H* → SiH₃* + GeH₄(g)", "SiCl₄(g) + H* → SiCl₃* + HCl(g)", "SiHCl₃(g) + H* → SiHCl₂* + HCl(g)", "Si₂H₆(g) + H* → Si₂H₅* + H₂(g)", "Si₃H₈(g) + H* → Si₂H₅* + SiH₄(g)", "SnCl₄(g) + H* → SnCl₃* + HCl(g)", "SnH₄(g) + H* → SnH₃* + H₂(g)"], "about": "Plane-wave PAW DFT on slabs in VASP 6.6.1, with no zero-point terms. A learned potential proposed the structures, r²SCAN+rVV10 converged them, and any other method is a single point on those. This sort of step hasn't been checked against measurements. Where 17 of our saddles' energies from the gas were set against experiments, mostly for small molecules on silicon and metals, r²SCAN+rVV10 was off by 0.38 eV on average (70% of their mean size), and too low in 16. On the same structures the error was 0.30 eV (55%) in rev-vdW-DF2, 0.28 eV (51%) in RPBE. These checks, and any counts of repeated searches, are from calculations in our DFT code, another code. On our DFT code's structures for 81 cases, VASP's barriers and energies differed from that code's by a mean 0.016 eV in r²SCAN+rVV10 (1.4% of their mean size), by 0.009 eV or less in HSE06-D3(BJ) and RPBE (under 1%), and by 0.031 eV in rev-vdW-DF2 (3%). In the 38 quickest of 64 cases that were repeated whole, r²SCAN+rVV10's values differed by a median 0.013 eV (1%). But three of those searches ended with another path or site, and had values up to fourfold, or 1.5 eV, apart. RPBE has no dispersion term, so can put a state that dispersion binds, as it does a large adsorbed molecule, far too high. The methods' agreement is therefore also counted without it. A value “on a cluster” is a hybrid's on the slab, corrected to the named method on a cluster that is cut from it, and so isn't independent of that hybrid's."}, {"for": ["Si₂Cl₆(g) + H* → SiCl₃* + SiHCl₃(g)"], "about": "Plane-wave PAW DFT on slabs in VASP 6.6.1, with no zero-point terms. A learned potential proposed the structures, r²SCAN+rVV10 converged them, and any other method is a single point on those. This sort of step hasn't been checked against measurements. Where 17 of our saddles' energies from the gas were set against experiments, mostly for small molecules on silicon and metals, r²SCAN+rVV10 was off by 0.38 eV on average (70% of their mean size), and too low in 16. On the same structures the error was 0.30 eV (55%) in rev-vdW-DF2, 0.28 eV (51%) in RPBE. These checks, and any counts of repeated searches, are from calculations in our DFT code, another code. On our DFT code's structures for 81 cases, VASP's barriers and energies differed from that code's by a mean 0.016 eV in r²SCAN+rVV10 (1.4% of their mean size), by 0.009 eV or less in HSE06-D3(BJ) and RPBE (under 1%), and by 0.031 eV in rev-vdW-DF2 (3%). In the 38 quickest of 64 cases that were repeated whole, r²SCAN+rVV10's values differed by a median 0.013 eV (1%). But three of those searches ended with another path or site, and had values up to fourfold, or 1.5 eV, apart. RPBE has no dispersion term, so can put a state that dispersion binds, as it does a large adsorbed molecule, far too high. The methods' agreement is therefore also counted without it."}], "members": [{"member": "AsH₃(g) + H* → AsH₂* + H₂(g)", "r²SCAN+rVV10": 1.94, "CCSD(T) on a cluster": 2.29, "HSE06-D3(BJ)": 1.98, "rev-vdW-DF2": 1.8, "RPBE": 2.08, "ωB97M-V on a cluster": 2.31}, {"member": "BCl₃(g) + H* → BCl₂* + HCl(g)", "r²SCAN+rVV10": 1.56, "CCSD(T) on a cluster": 1.84, "HSE06-D3(BJ)": 1.56, "rev-vdW-DF2": 1.46, "RPBE": 2.07, "ωB97M-V on a cluster": 1.86}, {"member": "GeH₃SiH₃(g) + H* → GeH₃* + SiH₄(g)", "note": "Its own record lists a doubt.", "r²SCAN+rVV10": 1.46, "CCSD(T) on a cluster": 1.59, "HSE06-D3(BJ)": 1.51, "rev-vdW-DF2": 1.38, "RPBE": 1.52, "ωB97M-V on a cluster": 1.55}, {"member": "GeH₃SiH₃(g) + H* → SiH₃* + GeH₄(g)", "r²SCAN+rVV10": 1.89, "CCSD(T) on a cluster": 2.03, "HSE06-D3(BJ)": 1.86, "rev-vdW-DF2": 1.74, "RPBE": 1.92, "ωB97M-V on a cluster": 1.93}, {"member": "SiCl₄(g) + H* → SiCl₃* + HCl(g)", "r²SCAN+rVV10": 2.67, "CCSD(T) on a cluster": 2.98, "HSE06-D3(BJ)": 2.63, "rev-vdW-DF2": 2.41, "RPBE": 3.09, "ωB97M-V on a cluster": 2.95}, {"member": "SiHCl₃(g) + H* → SiHCl₂* + HCl(g)", "r²SCAN+rVV10": 2.19, "CCSD(T) on a cluster": 2.49, "HSE06-D3(BJ)": 2.14, "rev-vdW-DF2": 2.03, "RPBE": 2.59, "ωB97M-V on a cluster": 2.46}, {"member": "Si₂Cl₆(g) + H* → SiCl₃* + SiHCl₃(g)", "note": "No path was found."}, {"member": "Si₂H₆(g) + H* → Si₂H₅* + H₂(g)", "r²SCAN+rVV10": 2.14, "CCSD(T) on a cluster": 2.34, "HSE06-D3(BJ)": 2.16, "rev-vdW-DF2": 2.04, "RPBE": 2.08, "ωB97M-V on a cluster": 2.25}, {"member": "Si₃H₈(g) + H* → Si₂H₅* + SiH₄(g)", "r²SCAN+rVV10": 1.73, "CCSD(T) on a cluster": 1.79, "HSE06-D3(BJ)": 1.66, "rev-vdW-DF2": 1.58, "RPBE": 1.89, "ωB97M-V on a cluster": 1.65}, {"member": "SnCl₄(g) + H* → SnCl₃* + HCl(g)", "note": "Its own record lists a doubt.", "r²SCAN+rVV10": 1.75, "HSE06-D3(BJ)": 1.74, "rev-vdW-DF2": 1.54, "RPBE": 2.24, "ωB97M-V on a cluster": 2.01}, {"member": "SnH₄(g) + H* → SnH₃* + H₂(g)", "r²SCAN+rVV10": 1.99, "CCSD(T) on a cluster": 2.13, "HSE06-D3(BJ)": 2.09, "rev-vdW-DF2": 1.84, "RPBE": 1.91, "ωB97M-V on a cluster": 2.24}], "agreement": {"margin": 0.03, "all methods but CCSD(T) on a cluster and RPBE and ωB97M-V on a cluster": {"on_each_member's_sign": {"agree": 10, "disagree": 0}, "on_each_pair's_order": {"agree": 43, "disagree": 1, "too_close_to_tell": 1}}, "all methods": {"on_each_member's_sign": {"agree": 10, "disagree": 0}, "on_each_pair's_order": {"agree": 28, "disagree": 10, "too_close_to_tell": 7}}, "HSE06-D3(BJ) against r²SCAN+rVV10": {"on_each_member's_sign": {"agree": 10, "disagree": 0}, "on_each_pair's_order": {"agree": 43, "disagree": 0, "too_close_to_tell": 2}, "mean_difference": 0.001, "mean_absolute_difference_as_percent_of_the_mean_size": 2.1, "mean_absolute_difference_in_changes_between_members_as_percent_of_their_mean_size": 15.4}, "rev-vdW-DF2 against r²SCAN+rVV10": {"on_each_member's_sign": {"agree": 10, "disagree": 0}, "on_each_pair's_order": {"agree": 43, "disagree": 0, "too_close_to_tell": 2}, "mean_difference": -0.15, "mean_absolute_difference_as_percent_of_the_mean_size": 7.8, "mean_absolute_difference_in_changes_between_members_as_percent_of_their_mean_size": 15.0}, "RPBE against r²SCAN+rVV10": {"on_each_member's_sign": {"agree": 10, "disagree": 0}, "on_each_pair's_order": {"agree": 30, "disagree": 8, "too_close_to_tell": 7}, "mean_difference": 0.207, "mean_absolute_difference_as_percent_of_the_mean_size": 12.2, "mean_absolute_difference_in_changes_between_members_as_percent_of_their_mean_size": 67.1}, "ωB97M-V on a cluster against r²SCAN+rVV10": {"on_each_member's_sign": {"agree": 10, "disagree": 0}, "on_each_pair's_order": {"agree": 39, "disagree": 4, "too_close_to_tell": 2}, "mean_difference": 0.189, "mean_absolute_difference_as_percent_of_the_mean_size": 10.6, "mean_absolute_difference_in_changes_between_members_as_percent_of_their_mean_size": 40.3}, "CCSD(T) on a cluster against r²SCAN+rVV10": {"on_each_member's_sign": {"agree": 9, "disagree": 0}, "on_each_pair's_order": {"agree": 34, "disagree": 2}, "mean_difference": 0.212, "mean_absolute_difference_as_percent_of_the_mean_size": 10.9, "mean_absolute_difference_in_changes_between_members_as_percent_of_their_mean_size": 28.2}}}, {"quantity": "the largest rise on the whole way from the reactants to the products, any desorption included, in eV", "methods_and_checks": [{"for": ["AsH₃(g) + H* → AsH₂* + H₂(g)", "BCl₃(g) + H* → BCl₂* + HCl(g)", "GeH₃SiH₃(g) + H* → GeH₃* + SiH₄(g)", "GeH₃SiH₃(g) + H* → SiH₃* + GeH₄(g)", "SiCl₄(g) + H* → SiCl₃* + HCl(g)", "SiHCl₃(g) + H* → SiHCl₂* + HCl(g)", "Si₂H₆(g) + H* → Si₂H₅* + H₂(g)", "Si₃H₈(g) + H* → Si₂H₅* + SiH₄(g)", "SnCl₄(g) + H* → SnCl₃* + HCl(g)", "SnH₄(g) + H* → SnH₃* + H₂(g)"], "about": "Plane-wave PAW DFT on slabs in VASP 6.6.1, with no zero-point terms. A learned potential proposed the structures, r²SCAN+rVV10 converged them, and any other method is a single point on those. This sort of step hasn't been checked against measurements. Where 17 of our saddles' energies from the gas were set against experiments, mostly for small molecules on silicon and metals, r²SCAN+rVV10 was off by 0.38 eV on average (70% of their mean size), and too low in 16. On the same structures the error was 0.30 eV (55%) in rev-vdW-DF2, 0.28 eV (51%) in RPBE. These checks, and any counts of repeated searches, are from calculations in our DFT code, another code. On our DFT code's structures for 81 cases, VASP's barriers and energies differed from that code's by a mean 0.016 eV in r²SCAN+rVV10 (1.4% of their mean size), by 0.009 eV or less in HSE06-D3(BJ) and RPBE (under 1%), and by 0.031 eV in rev-vdW-DF2 (3%). In the 38 quickest of 64 cases that were repeated whole, r²SCAN+rVV10's values differed by a median 0.013 eV (1%). But three of those searches ended with another path or site, and had values up to fourfold, or 1.5 eV, apart. RPBE has no dispersion term, so can put a state that dispersion binds, as it does a large adsorbed molecule, far too high. The methods' agreement is therefore also counted without it. A value “on a cluster” is a hybrid's on the slab, corrected to the named method on a cluster that is cut from it, and so isn't independent of that hybrid's."}, {"for": ["Si₂Cl₆(g) + H* → SiCl₃* + SiHCl₃(g)"], "about": "Plane-wave PAW DFT on slabs in VASP 6.6.1, with no zero-point terms. A learned potential proposed the structures, r²SCAN+rVV10 converged them, and any other method is a single point on those. This sort of step hasn't been checked against measurements. Where 17 of our saddles' energies from the gas were set against experiments, mostly for small molecules on silicon and metals, r²SCAN+rVV10 was off by 0.38 eV on average (70% of their mean size), and too low in 16. On the same structures the error was 0.30 eV (55%) in rev-vdW-DF2, 0.28 eV (51%) in RPBE. These checks, and any counts of repeated searches, are from calculations in our DFT code, another code. On our DFT code's structures for 81 cases, VASP's barriers and energies differed from that code's by a mean 0.016 eV in r²SCAN+rVV10 (1.4% of their mean size), by 0.009 eV or less in HSE06-D3(BJ) and RPBE (under 1%), and by 0.031 eV in rev-vdW-DF2 (3%). In the 38 quickest of 64 cases that were repeated whole, r²SCAN+rVV10's values differed by a median 0.013 eV (1%). But three of those searches ended with another path or site, and had values up to fourfold, or 1.5 eV, apart. RPBE has no dispersion term, so can put a state that dispersion binds, as it does a large adsorbed molecule, far too high. The methods' agreement is therefore also counted without it."}], "members": [{"member": "AsH₃(g) + H* → AsH₂* + H₂(g)", "r²SCAN+rVV10": 1.94, "CCSD(T) on a cluster": 2.29, "HSE06-D3(BJ)": 1.98, "rev-vdW-DF2": 1.8, "RPBE": 2.15, "ωB97M-V on a cluster": 2.31}, {"member": "BCl₃(g) + H* → BCl₂* + HCl(g)", "r²SCAN+rVV10": 1.56, "CCSD(T) on a cluster": 1.84, "HSE06-D3(BJ)": 1.56, "rev-vdW-DF2": 1.46, "RPBE": 2.16, "ωB97M-V on a cluster": 1.86}, {"member": "GeH₃SiH₃(g) + H* → GeH₃* + SiH₄(g)", "note": "Its own record lists a doubt.", "r²SCAN+rVV10": 1.46, "CCSD(T) on a cluster": 1.59, "HSE06-D3(BJ)": 1.51, "rev-vdW-DF2": 1.38, "RPBE": 1.65, "ωB97M-V on a cluster": 1.55}, {"member": "GeH₃SiH₃(g) + H* → SiH₃* + GeH₄(g)", "r²SCAN+rVV10": 1.89, "CCSD(T) on a cluster": 2.03, "HSE06-D3(BJ)": 1.86, "rev-vdW-DF2": 1.74, "RPBE": 2.04, "ωB97M-V on a cluster": 1.93}, {"member": "SiCl₄(g) + H* → SiCl₃* + HCl(g)", "r²SCAN+rVV10": 2.67, "CCSD(T) on a cluster": 2.98, "HSE06-D3(BJ)": 2.63, "rev-vdW-DF2": 2.41, "RPBE": 3.25, "ωB97M-V on a cluster": 2.95}, {"member": "SiHCl₃(g) + H* → SiHCl₂* + HCl(g)", "r²SCAN+rVV10": 2.19, "CCSD(T) on a cluster": 2.49, "HSE06-D3(BJ)": 2.14, "rev-vdW-DF2": 2.03, "RPBE": 2.73, "ωB97M-V on a cluster": 2.46}, {"member": "Si₂Cl₆(g) + H* → SiCl₃* + SiHCl₃(g)", "note": "No path was found."}, {"member": "Si₂H₆(g) + H* → Si₂H₅* + H₂(g)", "r²SCAN+rVV10": 2.14, "CCSD(T) on a cluster": 2.34, "HSE06-D3(BJ)": 2.16, "rev-vdW-DF2": 2.04, "RPBE": 2.2, "ωB97M-V on a cluster": 2.25}, {"member": "Si₃H₈(g) + H* → Si₂H₅* + SiH₄(g)", "r²SCAN+rVV10": 1.73, "CCSD(T) on a cluster": 1.79, "HSE06-D3(BJ)": 1.66, "rev-vdW-DF2": 1.58, "RPBE": 2.05, "ωB97M-V on a cluster": 1.65}, {"member": "SnCl₄(g) + H* → SnCl₃* + HCl(g)", "note": "Its own record lists a doubt.", "r²SCAN+rVV10": 1.75, "HSE06-D3(BJ)": 1.74, "rev-vdW-DF2": 1.55, "RPBE": 2.44, "ωB97M-V on a cluster": 2.01}, {"member": "SnH₄(g) + H* → SnH₃* + H₂(g)", "r²SCAN+rVV10": 1.99, "CCSD(T) on a cluster": 2.13, "HSE06-D3(BJ)": 2.09, "rev-vdW-DF2": 1.84, "RPBE": 2.0, "ωB97M-V on a cluster": 2.24}], "agreement": {"margin": 0.03, "all methods but CCSD(T) on a cluster and RPBE and ωB97M-V on a cluster": {"on_each_member's_sign": {"agree": 10, "disagree": 0}, "on_each_pair's_order": {"agree": 43, "disagree": 0, "too_close_to_tell": 2}}, "all methods": {"on_each_member's_sign": {"agree": 10, "disagree": 0}, "on_each_pair's_order": {"agree": 29, "disagree": 11, "too_close_to_tell": 5}}, "HSE06-D3(BJ) against r²SCAN+rVV10": {"on_each_member's_sign": {"agree": 10, "disagree": 0}, "on_each_pair's_order": {"agree": 43, "disagree": 0, "too_close_to_tell": 2}, "mean_difference": 0.001, "mean_absolute_difference_as_percent_of_the_mean_size": 2.1, "mean_absolute_difference_in_changes_between_members_as_percent_of_their_mean_size": 15.4}, "rev-vdW-DF2 against r²SCAN+rVV10": {"on_each_member's_sign": {"agree": 10, "disagree": 0}, "on_each_pair's_order": {"agree": 43, "disagree": 0, "too_close_to_tell": 2}, "mean_difference": -0.149, "mean_absolute_difference_as_percent_of_the_mean_size": 7.7, "mean_absolute_difference_in_changes_between_members_as_percent_of_their_mean_size": 14.6}, "RPBE against r²SCAN+rVV10": {"on_each_member's_sign": {"agree": 10, "disagree": 0}, "on_each_pair's_order": {"agree": 32, "disagree": 10, "too_close_to_tell": 3}, "mean_difference": 0.335, "mean_absolute_difference_as_percent_of_the_mean_size": 17.3, "mean_absolute_difference_in_changes_between_members_as_percent_of_their_mean_size": 72.9}, "ωB97M-V on a cluster against r²SCAN+rVV10": {"on_each_member's_sign": {"agree": 10, "disagree": 0}, "on_each_pair's_order": {"agree": 39, "disagree": 4, "too_close_to_tell": 2}, "mean_difference": 0.189, "mean_absolute_difference_as_percent_of_the_mean_size": 10.6, "mean_absolute_difference_in_changes_between_members_as_percent_of_their_mean_size": 40.3}, "CCSD(T) on a cluster against r²SCAN+rVV10": {"on_each_member's_sign": {"agree": 9, "disagree": 0}, "on_each_pair's_order": {"agree": 34, "disagree": 2}, "mean_difference": 0.212, "mean_absolute_difference_as_percent_of_the_mean_size": 10.9, "mean_absolute_difference_in_changes_between_members_as_percent_of_their_mean_size": 28.2}}}, {"quantity": "the saddle's energy from the gas, in eV", "methods_and_checks": [{"for": ["AsH₃(g) + H* → AsH₂* + H₂(g)", "BCl₃(g) + H* → BCl₂* + HCl(g)", "GeH₃SiH₃(g) + H* → GeH₃* + SiH₄(g)", "GeH₃SiH₃(g) + H* → SiH₃* + GeH₄(g)", "SiCl₄(g) + H* → SiCl₃* + HCl(g)", "SiHCl₃(g) + H* → SiHCl₂* + HCl(g)", "Si₂H₆(g) + H* → Si₂H₅* + H₂(g)", "Si₃H₈(g) + H* → Si₂H₅* + SiH₄(g)", "SnCl₄(g) + H* → SnCl₃* + HCl(g)", "SnH₄(g) + H* → SnH₃* + H₂(g)"], "about": "Plane-wave PAW DFT on slabs in VASP 6.6.1, with no zero-point terms. A learned potential proposed the structures, r²SCAN+rVV10 converged them, and any other method is a single point on those. This sort of step hasn't been checked against measurements. Where 17 of our saddles' energies from the gas were set against experiments, mostly for small molecules on silicon and metals, r²SCAN+rVV10 was off by 0.38 eV on average (70% of their mean size), and too low in 16. On the same structures the error was 0.30 eV (55%) in rev-vdW-DF2, 0.28 eV (51%) in RPBE. These checks, and any counts of repeated searches, are from calculations in our DFT code, another code. On our DFT code's structures for 81 cases, VASP's barriers and energies differed from that code's by a mean 0.016 eV in r²SCAN+rVV10 (1.4% of their mean size), by 0.009 eV or less in HSE06-D3(BJ) and RPBE (under 1%), and by 0.031 eV in rev-vdW-DF2 (3%). In the 38 quickest of 64 cases that were repeated whole, r²SCAN+rVV10's values differed by a median 0.013 eV (1%). But three of those searches ended with another path or site, and had values up to fourfold, or 1.5 eV, apart. RPBE has no dispersion term, so can put a state that dispersion binds, as it does a large adsorbed molecule, far too high. The methods' agreement is therefore also counted without it. A value “on a cluster” is a hybrid's on the slab, corrected to the named method on a cluster that is cut from it, and so isn't independent of that hybrid's."}, {"for": ["Si₂Cl₆(g) + H* → SiCl₃* + SiHCl₃(g)"], "about": "Plane-wave PAW DFT on slabs in VASP 6.6.1, with no zero-point terms. A learned potential proposed the structures, r²SCAN+rVV10 converged them, and any other method is a single point on those. This sort of step hasn't been checked against measurements. Where 17 of our saddles' energies from the gas were set against experiments, mostly for small molecules on silicon and metals, r²SCAN+rVV10 was off by 0.38 eV on average (70% of their mean size), and too low in 16. On the same structures the error was 0.30 eV (55%) in rev-vdW-DF2, 0.28 eV (51%) in RPBE. These checks, and any counts of repeated searches, are from calculations in our DFT code, another code. On our DFT code's structures for 81 cases, VASP's barriers and energies differed from that code's by a mean 0.016 eV in r²SCAN+rVV10 (1.4% of their mean size), by 0.009 eV or less in HSE06-D3(BJ) and RPBE (under 1%), and by 0.031 eV in rev-vdW-DF2 (3%). In the 38 quickest of 64 cases that were repeated whole, r²SCAN+rVV10's values differed by a median 0.013 eV (1%). But three of those searches ended with another path or site, and had values up to fourfold, or 1.5 eV, apart. RPBE has no dispersion term, so can put a state that dispersion binds, as it does a large adsorbed molecule, far too high. The methods' agreement is therefore also counted without it."}], "members": [{"member": "AsH₃(g) + H* → AsH₂* + H₂(g)", "r²SCAN+rVV10": 1.8, "CCSD(T) on a cluster": 2.1, "HSE06-D3(BJ)": 1.76, "rev-vdW-DF2": 1.65, "RPBE": 2.15, "ωB97M-V on a cluster": 2.11}, {"member": "BCl₃(g) + H* → BCl₂* + HCl(g)", "r²SCAN+rVV10": 1.32, "CCSD(T) on a cluster": 1.53, "HSE06-D3(BJ)": 1.22, "rev-vdW-DF2": 1.18, "RPBE": 2.16, "ωB97M-V on a cluster": 1.55}, {"member": "GeH₃SiH₃(g) + H* → GeH₃* + SiH₄(g)", "note": "Its own record lists a doubt.", "r²SCAN+rVV10": 1.25, "CCSD(T) on a cluster": 1.28, "HSE06-D3(BJ)": 1.16, "rev-vdW-DF2": 1.13, "RPBE": 1.65, "ωB97M-V on a cluster": 1.24}, {"member": "GeH₃SiH₃(g) + H* → SiH₃* + GeH₄(g)", "r²SCAN+rVV10": 1.69, "CCSD(T) on a cluster": 1.73, "HSE06-D3(BJ)": 1.52, "rev-vdW-DF2": 1.5, "RPBE": 2.04, "ωB97M-V on a cluster": 1.63}, {"member": "SiCl₄(g) + H* → SiCl₃* + HCl(g)", "r²SCAN+rVV10": 2.39, "CCSD(T) on a cluster": 2.59, "HSE06-D3(BJ)": 2.22, "rev-vdW-DF2": 2.1, "RPBE": 3.25, "ωB97M-V on a cluster": 2.56}, {"member": "SiHCl₃(g) + H* → SiHCl₂* + HCl(g)", "r²SCAN+rVV10": 1.95, "CCSD(T) on a cluster": 2.16, "HSE06-D3(BJ)": 1.76, "rev-vdW-DF2": 1.76, "RPBE": 2.73, "ωB97M-V on a cluster": 2.12}, {"member": "Si₂Cl₆(g) + H* → SiCl₃* + SiHCl₃(g)", "note": "No path was found."}, {"member": "Si₂H₆(g) + H* → Si₂H₅* + H₂(g)", "r²SCAN+rVV10": 1.94, "CCSD(T) on a cluster": 2.05, "HSE06-D3(BJ)": 1.84, "rev-vdW-DF2": 1.79, "RPBE": 2.2, "ωB97M-V on a cluster": 1.95}, {"member": "Si₃H₈(g) + H* → Si₂H₅* + SiH₄(g)", "r²SCAN+rVV10": 1.44, "CCSD(T) on a cluster": 1.36, "HSE06-D3(BJ)": 1.19, "rev-vdW-DF2": 1.23, "RPBE": 2.05, "ωB97M-V on a cluster": 1.23}, {"member": "SnCl₄(g) + H* → SnCl₃* + HCl(g)", "note": "Its own record lists a doubt.", "r²SCAN+rVV10": 1.42, "HSE06-D3(BJ)": 1.25, "rev-vdW-DF2": 1.18, "RPBE": 2.44, "ωB97M-V on a cluster": 1.57}, {"member": "SnH₄(g) + H* → SnH₃* + H₂(g)", "r²SCAN+rVV10": 1.84, "CCSD(T) on a cluster": 1.91, "HSE06-D3(BJ)": 1.84, "rev-vdW-DF2": 1.67, "RPBE": 2.0, "ωB97M-V on a cluster": 2.02}], "agreement": {"margin": 0.03, "all methods but CCSD(T) on a cluster and RPBE and ωB97M-V on a cluster": {"on_each_member's_sign": {"agree": 10, "disagree": 0}, "on_each_pair's_order": {"agree": 36, "disagree": 2, "too_close_to_tell": 7}}, "all methods": {"on_each_member's_sign": {"agree": 10, "disagree": 0}, "on_each_pair's_order": {"agree": 25, "disagree": 15, "too_close_to_tell": 5}}, "HSE06-D3(BJ) against r²SCAN+rVV10": {"on_each_member's_sign": {"agree": 10, "disagree": 0}, "on_each_pair's_order": {"agree": 37, "disagree": 1, "too_close_to_tell": 7}, "mean_difference": -0.128, "mean_absolute_difference_as_percent_of_the_mean_size": 7.5, "mean_absolute_difference_in_changes_between_members_as_percent_of_their_mean_size": 21.4}, "rev-vdW-DF2 against r²SCAN+rVV10": {"on_each_member's_sign": {"agree": 10, "disagree": 0}, "on_each_pair's_order": {"agree": 41, "disagree": 0, "too_close_to_tell": 4}, "mean_difference": -0.185, "mean_absolute_difference_as_percent_of_the_mean_size": 10.9, "mean_absolute_difference_in_changes_between_members_as_percent_of_their_mean_size": 14.4}, "RPBE against r²SCAN+rVV10": {"on_each_member's_sign": {"agree": 10, "disagree": 0}, "on_each_pair's_order": {"agree": 31, "disagree": 10, "too_close_to_tell": 4}, "mean_difference": 0.563, "mean_absolute_difference_as_percent_of_the_mean_size": 33.0, "mean_absolute_difference_in_changes_between_members_as_percent_of_their_mean_size": 85.5}, "ωB97M-V on a cluster against r²SCAN+rVV10": {"on_each_member's_sign": {"agree": 10, "disagree": 0}, "on_each_pair's_order": {"agree": 36, "disagree": 4, "too_close_to_tell": 5}, "mean_difference": 0.094, "mean_absolute_difference_as_percent_of_the_mean_size": 8.8, "mean_absolute_difference_in_changes_between_members_as_percent_of_their_mean_size": 43.9}, "CCSD(T) on a cluster against r²SCAN+rVV10": {"on_each_member's_sign": {"agree": 9, "disagree": 0}, "on_each_pair's_order": {"agree": 32, "disagree": 3, "too_close_to_tell": 1}, "mean_difference": 0.121, "mean_absolute_difference_as_percent_of_the_mean_size": 8.0, "mean_absolute_difference_in_changes_between_members_as_percent_of_their_mean_size": 33.3}}}, {"quantity": "the adsorption energy, in eV", "methods_and_checks": [{"for": ["AsH₃(g) + H* → AsH₂* + H₂(g)", "BCl₃(g) + H* → BCl₂* + HCl(g)", "GeH₃SiH₃(g) + H* → GeH₃* + SiH₄(g)", "GeH₃SiH₃(g) + H* → SiH₃* + GeH₄(g)", "SiCl₄(g) + H* → SiCl₃* + HCl(g)", "SiHCl₃(g) + H* → SiHCl₂* + HCl(g)", "Si₂H₆(g) + H* → Si₂H₅* + H₂(g)", "Si₃H₈(g) + H* → Si₂H₅* + SiH₄(g)", "SnCl₄(g) + H* → SnCl₃* + HCl(g)", "SnH₄(g) + H* → SnH₃* + H₂(g)"], "about": "Plane-wave PAW DFT on slabs in VASP 6.6.1, with no zero-point terms. A learned potential proposed the structures, r²SCAN+rVV10 converged them, and any other method is a single point on those. This sort of step hasn't been checked against measurements. Where 17 of our saddles' energies from the gas were set against experiments, mostly for small molecules on silicon and metals, r²SCAN+rVV10 was off by 0.38 eV on average (70% of their mean size), and too low in 16. On the same structures the error was 0.30 eV (55%) in rev-vdW-DF2, 0.28 eV (51%) in RPBE. These checks, and any counts of repeated searches, are from calculations in our DFT code, another code. On our DFT code's structures for 81 cases, VASP's barriers and energies differed from that code's by a mean 0.016 eV in r²SCAN+rVV10 (1.4% of their mean size), by 0.009 eV or less in HSE06-D3(BJ) and RPBE (under 1%), and by 0.031 eV in rev-vdW-DF2 (3%). In the 38 quickest of 64 cases that were repeated whole, r²SCAN+rVV10's values differed by a median 0.013 eV (1%). But three of those searches ended with another path or site, and had values up to fourfold, or 1.5 eV, apart. RPBE has no dispersion term, so can put a state that dispersion binds, as it does a large adsorbed molecule, far too high. The methods' agreement is therefore also counted without it. A value “on a cluster” is a hybrid's on the slab, corrected to the named method on a cluster that is cut from it, and so isn't independent of that hybrid's."}, {"for": ["Si₂Cl₆(g) + H* → SiCl₃* + SiHCl₃(g)"], "about": "Plane-wave PAW DFT on slabs in VASP 6.6.1, with no zero-point terms. A learned potential proposed the structures, r²SCAN+rVV10 converged them, and any other method is a single point on those. This sort of step hasn't been checked against measurements. Where 17 of our saddles' energies from the gas were set against experiments, mostly for small molecules on silicon and metals, r²SCAN+rVV10 was off by 0.38 eV on average (70% of their mean size), and too low in 16. On the same structures the error was 0.30 eV (55%) in rev-vdW-DF2, 0.28 eV (51%) in RPBE. These checks, and any counts of repeated searches, are from calculations in our DFT code, another code. On our DFT code's structures for 81 cases, VASP's barriers and energies differed from that code's by a mean 0.016 eV in r²SCAN+rVV10 (1.4% of their mean size), by 0.009 eV or less in HSE06-D3(BJ) and RPBE (under 1%), and by 0.031 eV in rev-vdW-DF2 (3%). In the 38 quickest of 64 cases that were repeated whole, r²SCAN+rVV10's values differed by a median 0.013 eV (1%). But three of those searches ended with another path or site, and had values up to fourfold, or 1.5 eV, apart. RPBE has no dispersion term, so can put a state that dispersion binds, as it does a large adsorbed molecule, far too high. The methods' agreement is therefore also counted without it."}], "members": [{"member": "AsH₃(g) + H* → AsH₂* + H₂(g)", "r²SCAN+rVV10": -0.13, "CCSD(T) on a cluster": -0.19, "HSE06-D3(BJ)": -0.23, "rev-vdW-DF2": -0.15, "RPBE": 0.08, "ωB97M-V on a cluster": -0.2}, {"member": "BCl₃(g) + H* → BCl₂* + HCl(g)", "r²SCAN+rVV10": -0.24, "CCSD(T) on a cluster": -0.31, "HSE06-D3(BJ)": -0.34, "rev-vdW-DF2": -0.28, "RPBE": 0.1, "ωB97M-V on a cluster": -0.32}, {"member": "GeH₃SiH₃(g) + H* → GeH₃* + SiH₄(g)", "note": "Its own record lists a doubt.", "r²SCAN+rVV10": -0.21, "CCSD(T) on a cluster": -0.31, "HSE06-D3(BJ)": -0.34, "rev-vdW-DF2": -0.25, "RPBE": 0.12, "ωB97M-V on a cluster": -0.31}, {"member": "GeH₃SiH₃(g) + H* → SiH₃* + GeH₄(g)", "r²SCAN+rVV10": -0.2, "CCSD(T) on a cluster": -0.3, "HSE06-D3(BJ)": -0.34, "rev-vdW-DF2": -0.24, "RPBE": 0.13, "ωB97M-V on a cluster": -0.3}, {"member": "SiCl₄(g) + H* → SiCl₃* + HCl(g)", "r²SCAN+rVV10": -0.28, "CCSD(T) on a cluster": -0.39, "HSE06-D3(BJ)": -0.42, "rev-vdW-DF2": -0.31, "RPBE": 0.16, "ωB97M-V on a cluster": -0.39}, {"member": "SiHCl₃(g) + H* → SiHCl₂* + HCl(g)", "r²SCAN+rVV10": -0.25, "CCSD(T) on a cluster": -0.33, "HSE06-D3(BJ)": -0.37, "rev-vdW-DF2": -0.27, "RPBE": 0.15, "ωB97M-V on a cluster": -0.34}, {"member": "Si₂Cl₆(g) + H* → SiCl₃* + SiHCl₃(g)", "r²SCAN+rVV10": -0.34, "HSE06-D3(BJ)": -0.54, "rev-vdW-DF2": -0.39, "RPBE": 0.31}, {"member": "Si₂H₆(g) + H* → Si₂H₅* + H₂(g)", "r²SCAN+rVV10": -0.2, "CCSD(T) on a cluster": -0.29, "HSE06-D3(BJ)": -0.33, "rev-vdW-DF2": -0.25, "RPBE": 0.12, "ωB97M-V on a cluster": -0.3}, {"member": "Si₃H₈(g) + H* → Si₂H₅* + SiH₄(g)", "r²SCAN+rVV10": -0.28, "CCSD(T) on a cluster": -0.43, "HSE06-D3(BJ)": -0.46, "rev-vdW-DF2": -0.35, "RPBE": 0.16, "ωB97M-V on a cluster": -0.43}, {"member": "SnCl₄(g) + H* → SnCl₃* + HCl(g)", "note": "Its own record lists a doubt.", "r²SCAN+rVV10": -0.33, "HSE06-D3(BJ)": -0.49, "rev-vdW-DF2": -0.36, "RPBE": 0.2, "ωB97M-V on a cluster": -0.44}, {"member": "SnH₄(g) + H* → SnH₃* + H₂(g)", "r²SCAN+rVV10": -0.15, "CCSD(T) on a cluster": -0.22, "HSE06-D3(BJ)": -0.25, "rev-vdW-DF2": -0.17, "RPBE": 0.09, "ωB97M-V on a cluster": -0.23}], "agreement": {"margin": 0.03, "all methods but CCSD(T) on a cluster and RPBE and ωB97M-V on a cluster": {"on_each_member's_sign": {"agree": 11, "disagree": 0}, "on_each_pair's_order": {"agree": 38, "disagree": 0, "too_close_to_tell": 17}}, "all methods": {"on_each_member's_sign": {"agree": 0, "disagree": 11}, "on_each_pair's_order": {"agree": 0, "disagree": 35, "too_close_to_tell": 20}}, "HSE06-D3(BJ) against r²SCAN+rVV10": {"on_each_member's_sign": {"agree": 11, "disagree": 0}, "on_each_pair's_order": {"agree": 40, "disagree": 0, "too_close_to_tell": 15}, "mean_difference": -0.136, "mean_absolute_difference_as_percent_of_the_mean_size": 57.5, "mean_absolute_difference_in_changes_between_members_as_percent_of_their_mean_size": 47.5}, "rev-vdW-DF2 against r²SCAN+rVV10": {"on_each_member's_sign": {"agree": 11, "disagree": 0}, "on_each_pair's_order": {"agree": 39, "disagree": 0, "too_close_to_tell": 16}, "mean_difference": -0.0373, "mean_absolute_difference_as_percent_of_the_mean_size": 15.7, "mean_absolute_difference_in_changes_between_members_as_percent_of_their_mean_size": 22.2}, "RPBE against r²SCAN+rVV10": {"on_each_member's_sign": {"agree": 0, "disagree": 11}, "on_each_pair's_order": {"agree": 0, "disagree": 34, "too_close_to_tell": 21}, "mean_difference": 0.385, "mean_absolute_difference_as_percent_of_the_mean_size": 162.1, "mean_absolute_difference_in_changes_between_members_as_percent_of_their_mean_size": 181.4}, "ωB97M-V on a cluster against r²SCAN+rVV10": {"on_each_member's_sign": {"agree": 10, "disagree": 0}, "on_each_pair's_order": {"agree": 32, "disagree": 0, "too_close_to_tell": 13}, "mean_difference": -0.099, "mean_absolute_difference_as_percent_of_the_mean_size": 43.6, "mean_absolute_difference_in_changes_between_members_as_percent_of_their_mean_size": 33.7}, "CCSD(T) on a cluster against r²SCAN+rVV10": {"on_each_member's_sign": {"agree": 9, "disagree": 0}, "on_each_pair's_order": {"agree": 23, "disagree": 0, "too_close_to_tell": 13}, "mean_difference": -0.0922, "mean_absolute_difference_as_percent_of_the_mean_size": 42.8, "mean_absolute_difference_in_changes_between_members_as_percent_of_their_mean_size": 49.6}}}, {"quantity": "the reaction energy, in eV", "methods_and_checks": [{"for": ["AsH₃(g) + H* → AsH₂* + H₂(g)", "BCl₃(g) + H* → BCl₂* + HCl(g)", "GeH₃SiH₃(g) + H* → GeH₃* + SiH₄(g)", "GeH₃SiH₃(g) + H* → SiH₃* + GeH₄(g)", "SiCl₄(g) + H* → SiCl₃* + HCl(g)", "SiHCl₃(g) + H* → SiHCl₂* + HCl(g)", "Si₂H₆(g) + H* → Si₂H₅* + H₂(g)", "Si₃H₈(g) + H* → Si₂H₅* + SiH₄(g)", "SnCl₄(g) + H* → SnCl₃* + HCl(g)", "SnH₄(g) + H* → SnH₃* + H₂(g)"], "about": "Plane-wave PAW DFT on slabs in VASP 6.6.1, with no zero-point terms. A learned potential proposed the structures, r²SCAN+rVV10 converged them, and any other method is a single point on those. This sort of step hasn't been checked against measurements. Where 17 of our saddles' energies from the gas were set against experiments, mostly for small molecules on silicon and metals, r²SCAN+rVV10 was off by 0.38 eV on average (70% of their mean size), and too low in 16. On the same structures the error was 0.30 eV (55%) in rev-vdW-DF2, 0.28 eV (51%) in RPBE. These checks, and any counts of repeated searches, are from calculations in our DFT code, another code. On our DFT code's structures for 81 cases, VASP's barriers and energies differed from that code's by a mean 0.016 eV in r²SCAN+rVV10 (1.4% of their mean size), by 0.009 eV or less in HSE06-D3(BJ) and RPBE (under 1%), and by 0.031 eV in rev-vdW-DF2 (3%). In the 38 quickest of 64 cases that were repeated whole, r²SCAN+rVV10's values differed by a median 0.013 eV (1%). But three of those searches ended with another path or site, and had values up to fourfold, or 1.5 eV, apart. RPBE has no dispersion term, so can put a state that dispersion binds, as it does a large adsorbed molecule, far too high. The methods' agreement is therefore also counted without it. A value “on a cluster” is a hybrid's on the slab, corrected to the named method on a cluster that is cut from it, and so isn't independent of that hybrid's."}, {"for": ["Si₂Cl₆(g) + H* → SiCl₃* + SiHCl₃(g)"], "about": "Plane-wave PAW DFT on slabs in VASP 6.6.1, with no zero-point terms. A learned potential proposed the structures, r²SCAN+rVV10 converged them, and any other method is a single point on those. This sort of step hasn't been checked against measurements. Where 17 of our saddles' energies from the gas were set against experiments, mostly for small molecules on silicon and metals, r²SCAN+rVV10 was off by 0.38 eV on average (70% of their mean size), and too low in 16. On the same structures the error was 0.30 eV (55%) in rev-vdW-DF2, 0.28 eV (51%) in RPBE. These checks, and any counts of repeated searches, are from calculations in our DFT code, another code. On our DFT code's structures for 81 cases, VASP's barriers and energies differed from that code's by a mean 0.016 eV in r²SCAN+rVV10 (1.4% of their mean size), by 0.009 eV or less in HSE06-D3(BJ) and RPBE (under 1%), and by 0.031 eV in rev-vdW-DF2 (3%). In the 38 quickest of 64 cases that were repeated whole, r²SCAN+rVV10's values differed by a median 0.013 eV (1%). But three of those searches ended with another path or site, and had values up to fourfold, or 1.5 eV, apart. RPBE has no dispersion term, so can put a state that dispersion binds, as it does a large adsorbed molecule, far too high. The methods' agreement is therefore also counted without it."}], "members": [{"member": "AsH₃(g) + H* → AsH₂* + H₂(g)", "r²SCAN+rVV10": -0.44, "CCSD(T) on a cluster": -0.46, "HSE06-D3(BJ)": -0.55, "rev-vdW-DF2": -0.48, "RPBE": -0.14, "ωB97M-V on a cluster": -0.44}, {"member": "BCl₃(g) + H* → BCl₂* + HCl(g)", "r²SCAN+rVV10": 0.62, "CCSD(T) on a cluster": 0.52, "HSE06-D3(BJ)": 0.47, "rev-vdW-DF2": 0.54, "RPBE": 0.93, "ωB97M-V on a cluster": 0.56}, {"member": "GeH₃SiH₃(g) + H* → GeH₃* + SiH₄(g)", "note": "Its own record lists a doubt.", "r²SCAN+rVV10": -0.3, "CCSD(T) on a cluster": -0.42, "HSE06-D3(BJ)": -0.42, "rev-vdW-DF2": -0.33, "RPBE": -0.05, "ωB97M-V on a cluster": -0.4}, {"member": "GeH₃SiH₃(g) + H* → SiH₃* + GeH₄(g)", "r²SCAN+rVV10": -0.16, "CCSD(T) on a cluster": -0.26, "HSE06-D3(BJ)": -0.29, "rev-vdW-DF2": -0.22, "RPBE": 0.05, "ωB97M-V on a cluster": -0.22}, {"member": "SiCl₄(g) + H* → SiCl₃* + HCl(g)", "r²SCAN+rVV10": 0.5, "HSE06-D3(BJ)": 0.17, "rev-vdW-DF2": 0.34, "RPBE": 0.97}, {"member": "SiHCl₃(g) + H* → SiHCl₂* + HCl(g)", "r²SCAN+rVV10": 0.62, "CCSD(T) on a cluster": 0.48, "HSE06-D3(BJ)": 0.33, "rev-vdW-DF2": 0.49, "RPBE": 0.97, "ωB97M-V on a cluster": 0.53}, {"member": "Si₂Cl₆(g) + H* → SiCl₃* + SiHCl₃(g)", "r²SCAN+rVV10": -0.44, "HSE06-D3(BJ)": -0.63, "rev-vdW-DF2": -0.48, "RPBE": 0.08}, {"member": "Si₂H₆(g) + H* → Si₂H₅* + H₂(g)", "r²SCAN+rVV10": -0.29, "CCSD(T) on a cluster": -0.35, "HSE06-D3(BJ)": -0.48, "rev-vdW-DF2": -0.39, "RPBE": 0.12, "ωB97M-V on a cluster": -0.3}, {"member": "Si₃H₈(g) + H* → Si₂H₅* + SiH₄(g)", "r²SCAN+rVV10": -0.36, "CCSD(T) on a cluster": -0.52, "HSE06-D3(BJ)": -0.53, "rev-vdW-DF2": -0.43, "RPBE": 0.03, "ωB97M-V on a cluster": -0.5}, {"member": "SnCl₄(g) + H* → SnCl₃* + HCl(g)", "note": "Its own record lists a doubt.", "r²SCAN+rVV10": -0.21, "HSE06-D3(BJ)": -0.54, "rev-vdW-DF2": -0.33, "RPBE": 0.26, "ωB97M-V on a cluster": -0.36}, {"member": "SnH₄(g) + H* → SnH₃* + H₂(g)", "r²SCAN+rVV10": -0.5, "CCSD(T) on a cluster": -0.56, "HSE06-D3(BJ)": -0.64, "rev-vdW-DF2": -0.55, "RPBE": -0.19, "ωB97M-V on a cluster": -0.52}], "agreement": {"margin": 0.03, "all methods but CCSD(T) on a cluster and RPBE and ωB97M-V on a cluster": {"on_each_member's_sign": {"agree": 11, "disagree": 0}, "on_each_pair's_order": {"agree": 46, "disagree": 2, "too_close_to_tell": 7}}, "all methods": {"on_each_member's_sign": {"agree": 6, "disagree": 4, "too_close_to_tell": 1}, "on_each_pair's_order": {"agree": 36, "disagree": 12, "too_close_to_tell": 7}}, "HSE06-D3(BJ) against r²SCAN+rVV10": {"on_each_member's_sign": {"agree": 11, "disagree": 0}, "on_each_pair's_order": {"agree": 46, "disagree": 2, "too_close_to_tell": 7}, "mean_difference": -0.195, "mean_absolute_difference_as_percent_of_the_mean_size": 48.4, "mean_absolute_difference_in_changes_between_members_as_percent_of_their_mean_size": 19.5}, "rev-vdW-DF2 against r²SCAN+rVV10": {"on_each_member's_sign": {"agree": 11, "disagree": 0}, "on_each_pair's_order": {"agree": 51, "disagree": 0, "too_close_to_tell": 4}, "mean_difference": -0.08, "mean_absolute_difference_as_percent_of_the_mean_size": 19.8, "mean_absolute_difference_in_changes_between_members_as_percent_of_their_mean_size": 10.4}, "RPBE against r²SCAN+rVV10": {"on_each_member's_sign": {"agree": 6, "disagree": 4, "too_close_to_tell": 1}, "on_each_pair's_order": {"agree": 43, "disagree": 6, "too_close_to_tell": 6}, "mean_difference": 0.363, "mean_absolute_difference_as_percent_of_the_mean_size": 89.9, "mean_absolute_difference_in_changes_between_members_as_percent_of_their_mean_size": 24.5}, "ωB97M-V on a cluster against r²SCAN+rVV10": {"on_each_member's_sign": {"agree": 9, "disagree": 0}, "on_each_pair's_order": {"agree": 31, "disagree": 2, "too_close_to_tell": 3}, "mean_difference": -0.07, "mean_absolute_difference_as_percent_of_the_mean_size": 18.0, "mean_absolute_difference_in_changes_between_members_as_percent_of_their_mean_size": 14.5}, "CCSD(T) on a cluster against r²SCAN+rVV10": {"on_each_member's_sign": {"agree": 8, "disagree": 0}, "on_each_pair's_order": {"agree": 25, "disagree": 1, "too_close_to_tell": 2}, "mean_difference": -0.095, "mean_absolute_difference_as_percent_of_the_mean_size": 23.1, "mean_absolute_difference_in_changes_between_members_as_percent_of_their_mean_size": 11.3}}}]}